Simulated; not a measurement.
{"formula": "WO2", "space_group": "P2_1/c", "property": "relaxed structure and ground state", "method": {"name": "r²SCAN", "program": "VASP 6.6.1", "in_general": "The crystal is relaxed with density functional theory in VASP, a plane-wave PAW code, using r²SCAN, a meta-GGA functional, with spin. DFT starts from a learned potential's guess (PET-MAD or PET-OMat) where that lies near the starting structure, and from the starting structure too where the guess goes far. A few collinear magnetic orders are tried wherever a moment survives, and the relaxation keeps the starting symmetry unless such an order lowers it. All this is at 0 K, for perfectly ordered crystals, without zero-point energy, spin–orbit coupling, a Hubbard U or long-range dispersion forces. VASP gives the energies, forces and stresses, and our own optimiser moves the atoms and the cell, with the stress corrected for the finite cutoff."}, "structure": {"cell": {"a": 5.563, "b": 4.91, "c": 5.672, "beta": 120.77}, "sites": [["W", "4e", 0.229, 0.007, 0.2145], ["O", "4e", 0.1138, 0.7207, 0.3783], ["O", "4e", 0.3902, 0.1987, 0.5925]], "relaxed_in": "r²SCAN", "starting_structure": "a guess that was made from an entry of the Crystallography Open Database, and that a learned potential may have relaxed", "before_relaxation": {"space_group": "P2_1/c", "cell": {"a": 5.564, "b": 4.899, "c": 5.664, "beta": 120.44}, "sites": [["W", "4e", 0.2309, 0.0088, 0.2162], ["O", "4e", 0.1138, 0.7212, 0.3793], ["O", "4e", 0.3901, 0.1981, 0.5916]]}}, "values": {"volume_Å3_per_atom": 11.09, "density_g_per_cm3": 10.77, "formation_energy_eV_per_atom": -2.1, "cohesive_energy_eV_per_atom": 6.63, "band_gap_eV": 0.0, "magnetic_order": "none"}, "notes_on_the_results": {"notes": ["Relaxed WO₂: space group P2_1/c, 12 atoms in the primitive cell, 11.09 Å³ per atom, 10.77 g/cm³", "Neighbours: W has 6 O at 1.96 to 2.08 Å and 1 W at 2.46 Å [WO₆ octahedron, angles 83 to 104°]. O1 has 3 W (1 at 1.96, 1 at 2.00 and 1 at 2.01 Å). O2 has 3 W (1 at 2.00 and 2 at 2.08 Å).", "Formation energy: −2.100 eV per atom, from bcc W (space group Im-3m) and O₂ molecules.", "Cohesive energy: 6.63 eV per atom, from free atoms. The elements' own are W 7.98, O 2.81. These all leave out spin–orbit coupling, which usually lowers a free atom's energy more than a bound one's, and so would probably lower the crystal's cohesive energy by up to about 0.12 eV per atom.", "Magnetism: no moments. No lower state came from starting with parallel or opposed spins.", "Band gap (r²SCAN): none, so it is a metal. Its electrons could fill whole bands, but these overlap the next by at least 0.72 eV. The density of states at the Fermi level, averaged over about 0.1 eV, is 0.13 per eV per atom."]}, "run_times": {"this_calculation": ["The learned potential PET-MAD, first guess at the structure, which DFT may not use (12 atoms): 10 s on 4 vCPUs (Intel Xeon).", "VASP, r²SCAN single point, 6 runs (12 atoms, light settings): from 88 s (32 k-points, spin-polarised) to 3.8 min (96 k-points, spin-polarised) on 4 vCPUs (AMD EPYC), summing to 16 min.", "VASP, r²SCAN single point, 4 runs: from 86 s (12 atoms, 96 k-points, spin-polarised, light settings) to 4.8 min (24 atoms, 48 k-points, spin-polarised, light settings) on 16 vCPUs, summing to 11 min.", "The learned potential PET-OMat, finite-difference Hessian to precondition DFT's relaxation, 2 runs (12 atoms): 7 to 9 s each on 4 vCPUs (Intel Xeon).", "VASP, r²SCAN relaxation, 2 runs (12 atoms): 4.9 min (144 k-points, 4 steps) and 7.7 min (336 k-points, 3 steps) on 16 vCPUs (AMD EPYC).", "VASP, r²SCAN single point with band energies (12 atoms, 320 k-points, bands at 281 k-points): 6.0 min on 16 vCPUs (AMD EPYC).", "Together these used 9.1 vCPU-hours."]}}